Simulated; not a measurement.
{"series": "On β-PbF₂(111), one Pb atom takes one NMe₂ after another", "what_changes": "their number", "about": "These values are gathered from the members' own records, and the series may have further members that aren't given here. A pair of members is compared in the methods that have both. The methods disagree on it if two put it in opposite orders, each by more than any stated margin, and it's otherwise too close to tell if one is within that margin. Signs are counted likewise. A percentage is null where the mean size is within the margin. Agreement between methods doesn't show that they're right.", "quantities": [{"quantity": "the energy to take up the last ligand from its acid, in eV", "methods_and_checks": ["A model of a step in thermal atomic layer etching. Materials and reagents are varied systematically, so this pair needn't be a known or workable etch. Each value is the energy of its equation's right side less the left, so a large positive one is a very unfavourable step. What isn't in square brackets is a gas. Each gas is the one written molecule, though some would condense or form dimers, as those of Al and Ga do strongly. Plane-wave PAW DFT, with no zero-point terms. Learned potentials proposed the structures, r²SCAN+rVV10 converged them, and any other method is a single point on those. RPBE has no dispersion term, so can put a state that dispersion binds, as it does a large adsorbed molecule, far too high. This sort missed our check against the temperatures at which chlorosilanes and TiCl₄ begin to etch fluoride powders, which tests only an order. Over 17 cases, the energy of an atom's whole removal from one flat face in r²SCAN+rVV10 put 28 of 38 like pairs (74%) in the measured order, where the mark was 75% and chance gives 50%. Those cases rest on seven slabs, and no other ligand or sort of surface was tested. With two or more ligands on the atom, one search alone can miss a far lower form. "], "members": [{"member": "1", "note": "[surface] + HNMe₂ → [Pb with 1 NMe₂] + HF. NMe₂ is dimethylamide. With a first anionic ligand this site rebuilds locally, which in three cases gained only 0.1 to 0.2 eV in r²SCAN+rVV10. The other methods probably differ mostly over that, and not over the exchange. The vacancy rebuilds likewise. The whole face can rebuild to a lower form. Its own record lists a doubt.", "r²SCAN+rVV10": 1.5, "HSE06-D3(BJ)": 1.51, "rev-vdW-DF2": 1.73, "RPBE": 2.34, "ωB97M-V": 1.57}, {"member": "2", "note": "[Pb with 1 NMe₂] + HNMe₂ → [Pb with 2 NMe₂] + HF. With 2 NMe₂, 2 of the surface's own F have gone to new sites, and that state's energy includes this, on which the methods can differ much. NMe₂ is dimethylamide. With a first anionic ligand this site rebuilds locally, which in three cases gained only 0.1 to 0.2 eV in r²SCAN+rVV10. The other methods probably differ mostly over that, and not over the exchange. The vacancy rebuilds likewise. The whole face can rebuild to a lower form. Its own record lists a doubt.", "r²SCAN+rVV10": 1.24, "HSE06-D3(BJ)": 1.21, "rev-vdW-DF2": 1.43, "RPBE": 2.07, "ωB97M-V": 1.29}], "agreement": {"margin": 0.03, "all methods but RPBE": {"on_each_member's_sign": {"agree": 2, "disagree": 0}, "on_each_pair's_order": {"agree": 1, "disagree": 0}}, "all methods": {"on_each_member's_sign": {"agree": 2, "disagree": 0}, "on_each_pair's_order": {"agree": 1, "disagree": 0}}, "HSE06-D3(BJ) against r²SCAN+rVV10": {"on_each_member's_sign": {"agree": 2, "disagree": 0}, "on_each_pair's_order": {"agree": 1, "disagree": 0}, "mean_difference": -0.01, "mean_absolute_difference_as_percent_of_the_mean_size": 1.5, "mean_absolute_difference_in_changes_between_members_as_percent_of_their_mean_size": 15.4}, "rev-vdW-DF2 against r²SCAN+rVV10": {"on_each_member's_sign": {"agree": 2, "disagree": 0}, "on_each_pair's_order": {"agree": 1, "disagree": 0}, "mean_difference": 0.21, "mean_absolute_difference_as_percent_of_the_mean_size": 15.3, "mean_absolute_difference_in_changes_between_members_as_percent_of_their_mean_size": 15.4}, "ωB97M-V against r²SCAN+rVV10": {"on_each_member's_sign": {"agree": 2, "disagree": 0}, "on_each_pair's_order": {"agree": 1, "disagree": 0}, "mean_difference": 0.06, "mean_absolute_difference_as_percent_of_the_mean_size": 4.4, "mean_absolute_difference_in_changes_between_members_as_percent_of_their_mean_size": 7.7}, "RPBE against r²SCAN+rVV10": {"on_each_member's_sign": {"agree": 2, "disagree": 0}, "on_each_pair's_order": {"agree": 1, "disagree": 0}, "mean_difference": 0.835, "mean_absolute_difference_as_percent_of_the_mean_size": 60.9, "mean_absolute_difference_in_changes_between_members_as_percent_of_their_mean_size": 3.8}}}, {"quantity": "the energy for the atom to leave with its ligands, in eV", "methods_and_checks": ["A model of a step in thermal atomic layer etching. Materials and reagents are varied systematically, so this pair needn't be a known or workable etch. Each value is the energy of its equation's right side less the left, so a large positive one is a very unfavourable step. What isn't in square brackets is a gas. Each gas is the one written molecule, though some would condense or form dimers, as those of Al and Ga do strongly. Plane-wave PAW DFT, with no zero-point terms. Learned potentials proposed the structures, r²SCAN+rVV10 converged them, and any other method is a single point on those. RPBE has no dispersion term, so can put a state that dispersion binds, as it does a large adsorbed molecule, far too high. This sort missed our check against the temperatures at which chlorosilanes and TiCl₄ begin to etch fluoride powders, which tests only an order. Over 17 cases, the energy of an atom's whole removal from one flat face in r²SCAN+rVV10 put 28 of 38 like pairs (74%) in the measured order, where the mark was 75% and chance gives 50%. Those cases rest on seven slabs, and no other ligand or sort of surface was tested. With two or more ligands on the atom, one search alone can miss a far lower form. "], "members": [{"member": "1", "note": "[Pb with 1 NMe₂] → [vacancy] + PbF(NMe₂). With a first anionic ligand this site rebuilds locally, which in three cases gained only 0.1 to 0.2 eV in r²SCAN+rVV10. The other methods probably differ mostly over that, and not over the exchange. The vacancy rebuilds likewise. The whole face can rebuild to a lower form. Its own record lists a doubt.", "r²SCAN+rVV10": 2.04, "HSE06-D3(BJ)": 2.35, "rev-vdW-DF2": 2.23, "RPBE": 1.4, "ωB97M-V": 2.07}, {"member": "2", "note": "[Pb with 2 NMe₂] → [vacancy] + Pb(NMe₂)₂. With 2 NMe₂, 2 of the surface's own F have gone to new sites, and that state's energy includes this, on which the methods can differ much. With a first anionic ligand this site rebuilds locally, which in three cases gained only 0.1 to 0.2 eV in r²SCAN+rVV10. The other methods probably differ mostly over that, and not over the exchange. The vacancy rebuilds likewise. The whole face can rebuild to a lower form. Its own record lists a doubt.", "r²SCAN+rVV10": 1.84, "HSE06-D3(BJ)": 2.11, "rev-vdW-DF2": 1.81, "RPBE": 0.5, "ωB97M-V": 1.82}], "agreement": {"margin": 0.03, "all methods but RPBE": {"on_each_member's_sign": {"agree": 2, "disagree": 0}, "on_each_pair's_order": {"agree": 1, "disagree": 0}}, "all methods": {"on_each_member's_sign": {"agree": 2, "disagree": 0}, "on_each_pair's_order": {"agree": 1, "disagree": 0}}, "HSE06-D3(BJ) against r²SCAN+rVV10": {"on_each_member's_sign": {"agree": 2, "disagree": 0}, "on_each_pair's_order": {"agree": 1, "disagree": 0}, "mean_difference": 0.29, "mean_absolute_difference_as_percent_of_the_mean_size": 14.9, "mean_absolute_difference_in_changes_between_members_as_percent_of_their_mean_size": 20.0}, "rev-vdW-DF2 against r²SCAN+rVV10": {"on_each_member's_sign": {"agree": 2, "disagree": 0}, "on_each_pair's_order": {"agree": 1, "disagree": 0}, "mean_difference": 0.08, "mean_absolute_difference_as_percent_of_the_mean_size": 5.7, "mean_absolute_difference_in_changes_between_members_as_percent_of_their_mean_size": 110.0}, "ωB97M-V against r²SCAN+rVV10": {"on_each_member's_sign": {"agree": 2, "disagree": 0}, "on_each_pair's_order": {"agree": 1, "disagree": 0}, "mean_difference": 0.005, "mean_absolute_difference_as_percent_of_the_mean_size": 1.3, "mean_absolute_difference_in_changes_between_members_as_percent_of_their_mean_size": 25.0}, "RPBE against r²SCAN+rVV10": {"on_each_member's_sign": {"agree": 2, "disagree": 0}, "on_each_pair's_order": {"agree": 1, "disagree": 0}, "mean_difference": -0.99, "mean_absolute_difference_as_percent_of_the_mean_size": 51.0, "mean_absolute_difference_in_changes_between_members_as_percent_of_their_mean_size": 350.0}}}, {"quantity": "the energy of the whole removal from this site, in eV", "methods_and_checks": ["A model of a step in thermal atomic layer etching. Materials and reagents are varied systematically, so this pair needn't be a known or workable etch. Each value is the energy of its equation's right side less the left, so a large positive one is a very unfavourable step. What isn't in square brackets is a gas. Each gas is the one written molecule, though some would condense or form dimers, as those of Al and Ga do strongly. Plane-wave PAW DFT, with no zero-point terms. Learned potentials proposed the structures, r²SCAN+rVV10 converged them, and any other method is a single point on those. RPBE has no dispersion term, so can put a state that dispersion binds, as it does a large adsorbed molecule, far too high. This sort missed our check against the temperatures at which chlorosilanes and TiCl₄ begin to etch fluoride powders, which tests only an order. Over 17 cases, the energy of an atom's whole removal from one flat face in r²SCAN+rVV10 put 28 of 38 like pairs (74%) in the measured order, where the mark was 75% and chance gives 50%. Those cases rest on seven slabs, and no other ligand or sort of surface was tested. With two or more ligands on the atom, one search alone can miss a far lower form. "], "members": [{"member": "1", "note": "[surface] + HNMe₂ → [vacancy] + PbF(NMe₂) + HF. With a first anionic ligand this site rebuilds locally, which in three cases gained only 0.1 to 0.2 eV in r²SCAN+rVV10. The other methods probably differ mostly over that, and not over the exchange. The vacancy rebuilds likewise. The whole face can rebuild to a lower form. Its own record lists a doubt.", "r²SCAN+rVV10": 3.53, "HSE06-D3(BJ)": 3.86, "rev-vdW-DF2": 3.96, "RPBE": 3.74, "ωB97M-V": 3.64}, {"member": "2", "note": "[surface] + 2 HNMe₂ → [vacancy] + Pb(NMe₂)₂ + 2 HF. With a first anionic ligand this site rebuilds locally, which in three cases gained only 0.1 to 0.2 eV in r²SCAN+rVV10. The other methods probably differ mostly over that, and not over the exchange. The vacancy rebuilds likewise. The whole face can rebuild to a lower form. Its own record lists a doubt.", "r²SCAN+rVV10": 4.58, "HSE06-D3(BJ)": 4.83, "rev-vdW-DF2": 4.96, "RPBE": 4.91, "ωB97M-V": 4.69}], "agreement": {"margin": 0.03, "all methods but RPBE": {"on_each_member's_sign": {"agree": 2, "disagree": 0}, "on_each_pair's_order": {"agree": 1, "disagree": 0}}, "all methods": {"on_each_member's_sign": {"agree": 2, "disagree": 0}, "on_each_pair's_order": {"agree": 1, "disagree": 0}}, "HSE06-D3(BJ) against r²SCAN+rVV10": {"on_each_member's_sign": {"agree": 2, "disagree": 0}, "on_each_pair's_order": {"agree": 1, "disagree": 0}, "mean_difference": 0.29, "mean_absolute_difference_as_percent_of_the_mean_size": 7.2, "mean_absolute_difference_in_changes_between_members_as_percent_of_their_mean_size": 7.6}, "rev-vdW-DF2 against r²SCAN+rVV10": {"on_each_member's_sign": {"agree": 2, "disagree": 0}, "on_each_pair's_order": {"agree": 1, "disagree": 0}, "mean_difference": 0.405, "mean_absolute_difference_as_percent_of_the_mean_size": 10.0, "mean_absolute_difference_in_changes_between_members_as_percent_of_their_mean_size": 4.8}, "ωB97M-V against r²SCAN+rVV10": {"on_each_member's_sign": {"agree": 2, "disagree": 0}, "on_each_pair's_order": {"agree": 1, "disagree": 0}, "mean_difference": 0.11, "mean_absolute_difference_as_percent_of_the_mean_size": 2.7, "mean_absolute_difference_in_changes_between_members_as_percent_of_their_mean_size": 0.0}, "RPBE against r²SCAN+rVV10": {"on_each_member's_sign": {"agree": 2, "disagree": 0}, "on_each_pair's_order": {"agree": 1, "disagree": 0}, "mean_difference": 0.27, "mean_absolute_difference_as_percent_of_the_mean_size": 6.7, "mean_absolute_difference_in_changes_between_members_as_percent_of_their_mean_size": 11.4}}}, {"quantity": "the energy of the whole removal from the bulk crystal, in eV", "methods_and_checks": ["A model of a step in thermal atomic layer etching. Materials and reagents are varied systematically, so this pair needn't be a known or workable etch. Each value is the energy of its equation's right side less the left, so a large positive one is a very unfavourable step. What isn't in square brackets is a gas. Each gas is the one written molecule, though some would condense or form dimers, as those of Al and Ga do strongly. Plane-wave PAW DFT, with no zero-point terms. Learned potentials proposed the structures, r²SCAN+rVV10 converged them, and any other method is a single point on those. RPBE has no dispersion term, so can put a state that dispersion binds, as it does a large adsorbed molecule, far too high. This sort missed our check against the temperatures at which chlorosilanes and TiCl₄ begin to etch fluoride powders, which tests only an order. Over 17 cases, the energy of an atom's whole removal from one flat face in r²SCAN+rVV10 put 28 of 38 like pairs (74%) in the measured order, where the mark was 75% and chance gives 50%. Those cases rest on seven slabs, and no other ligand or sort of surface was tested. With two or more ligands on the atom, one search alone can miss a far lower form. "], "members": [{"member": "1", "note": "[Pb's share of the crystal] + HNMe₂ → PbF(NMe₂) + HF. Its own record lists a doubt.", "r²SCAN+rVV10": 3.27, "HSE06-D3(BJ)": 3.12, "rev-vdW-DF2": 2.93, "RPBE": 2.21, "ωB97M-V": 3.27}, {"member": "2", "note": "[Pb's share of the crystal] + 2 HNMe₂ → Pb(NMe₂)₂ + 2 HF. Its own record lists a doubt.", "r²SCAN+rVV10": 4.31, "HSE06-D3(BJ)": 4.09, "rev-vdW-DF2": 3.94, "RPBE": 3.38, "ωB97M-V": 4.32}], "agreement": {"margin": 0.03, "all methods but RPBE": {"on_each_member's_sign": {"agree": 2, "disagree": 0}, "on_each_pair's_order": {"agree": 1, "disagree": 0}}, "all methods": {"on_each_member's_sign": {"agree": 2, "disagree": 0}, "on_each_pair's_order": {"agree": 1, "disagree": 0}}, "HSE06-D3(BJ) against r²SCAN+rVV10": {"on_each_member's_sign": {"agree": 2, "disagree": 0}, "on_each_pair's_order": {"agree": 1, "disagree": 0}, "mean_difference": -0.185, "mean_absolute_difference_as_percent_of_the_mean_size": 4.9, "mean_absolute_difference_in_changes_between_members_as_percent_of_their_mean_size": 6.7}, "rev-vdW-DF2 against r²SCAN+rVV10": {"on_each_member's_sign": {"agree": 2, "disagree": 0}, "on_each_pair's_order": {"agree": 1, "disagree": 0}, "mean_difference": -0.355, "mean_absolute_difference_as_percent_of_the_mean_size": 9.4, "mean_absolute_difference_in_changes_between_members_as_percent_of_their_mean_size": 2.9}, "ωB97M-V against r²SCAN+rVV10": {"on_each_member's_sign": {"agree": 2, "disagree": 0}, "on_each_pair's_order": {"agree": 1, "disagree": 0}, "mean_difference": 0.005, "mean_absolute_difference_as_percent_of_the_mean_size": 0.1, "mean_absolute_difference_in_changes_between_members_as_percent_of_their_mean_size": 1.0}, "RPBE against r²SCAN+rVV10": {"on_each_member's_sign": {"agree": 2, "disagree": 0}, "on_each_pair's_order": {"agree": 1, "disagree": 0}, "mean_difference": -0.995, "mean_absolute_difference_as_percent_of_the_mean_size": 26.3, "mean_absolute_difference_in_changes_between_members_as_percent_of_their_mean_size": 12.5}}}, {"quantity": "the energy to take up the last ligand from another reagent, in eV", "methods_and_checks": ["A model of a step in thermal atomic layer etching. Materials and reagents are varied systematically, so this pair needn't be a known or workable etch. Each value is the energy of its equation's right side less the left, so a large positive one is a very unfavourable step. What isn't in square brackets is a gas. Each gas is the one written molecule, though some would condense or form dimers, as those of Al and Ga do strongly. Plane-wave PAW DFT, with no zero-point terms. Learned potentials proposed the structures, r²SCAN+rVV10 converged them, and any other method is a single point on those. RPBE has no dispersion term, so can put a state that dispersion binds, as it does a large adsorbed molecule, far too high. This sort missed our check against the temperatures at which chlorosilanes and TiCl₄ begin to etch fluoride powders, which tests only an order. Over 17 cases, the energy of an atom's whole removal from one flat face in r²SCAN+rVV10 put 28 of 38 like pairs (74%) in the measured order, where the mark was 75% and chance gives 50%. Those cases rest on seven slabs, and no other ligand or sort of surface was tested. With two or more ligands on the atom, one search alone can miss a far lower form. "], "members": [{"member": "1", "note": "[surface] + Ga(NMe₂)₃ → [Pb with 1 NMe₂] + GaF(NMe₂)₂. With a first anionic ligand this site rebuilds locally, which in three cases gained only 0.1 to 0.2 eV in r²SCAN+rVV10. The other methods probably differ mostly over that, and not over the exchange. The vacancy rebuilds likewise. The whole face can rebuild to a lower form. Its own record lists a doubt.", "r²SCAN+rVV10": 0.76, "HSE06-D3(BJ)": 0.83, "rev-vdW-DF2": 1.03, "RPBE": 1.43, "ωB97M-V": 0.88}, {"member": "2", "note": "[Pb with 1 NMe₂] + Ga(NMe₂)₃ → [Pb with 2 NMe₂] + GaF(NMe₂)₂. With 2 NMe₂, 2 of the surface's own F have gone to new sites, and that state's energy includes this, on which the methods can differ much. With a first anionic ligand this site rebuilds locally, which in three cases gained only 0.1 to 0.2 eV in r²SCAN+rVV10. The other methods probably differ mostly over that, and not over the exchange. The vacancy rebuilds likewise. The whole face can rebuild to a lower form. Its own record lists a doubt.", "r²SCAN+rVV10": 0.5, "HSE06-D3(BJ)": 0.53, "rev-vdW-DF2": 0.74, "RPBE": 1.16, "ωB97M-V": 0.59}], "agreement": {"margin": 0.03, "all methods but RPBE": {"on_each_member's_sign": {"agree": 2, "disagree": 0}, "on_each_pair's_order": {"agree": 1, "disagree": 0}}, "all methods": {"on_each_member's_sign": {"agree": 2, "disagree": 0}, "on_each_pair's_order": {"agree": 1, "disagree": 0}}, "HSE06-D3(BJ) against r²SCAN+rVV10": {"on_each_member's_sign": {"agree": 2, "disagree": 0}, "on_each_pair's_order": {"agree": 1, "disagree": 0}, "mean_difference": 0.05, "mean_absolute_difference_as_percent_of_the_mean_size": 7.9, "mean_absolute_difference_in_changes_between_members_as_percent_of_their_mean_size": 15.4}, "rev-vdW-DF2 against r²SCAN+rVV10": {"on_each_member's_sign": {"agree": 2, "disagree": 0}, "on_each_pair's_order": {"agree": 1, "disagree": 0}, "mean_difference": 0.255, "mean_absolute_difference_as_percent_of_the_mean_size": 40.5, "mean_absolute_difference_in_changes_between_members_as_percent_of_their_mean_size": 11.5}, "ωB97M-V against r²SCAN+rVV10": {"on_each_member's_sign": {"agree": 2, "disagree": 0}, "on_each_pair's_order": {"agree": 1, "disagree": 0}, "mean_difference": 0.105, "mean_absolute_difference_as_percent_of_the_mean_size": 16.7, "mean_absolute_difference_in_changes_between_members_as_percent_of_their_mean_size": 11.5}, "RPBE against r²SCAN+rVV10": {"on_each_member's_sign": {"agree": 2, "disagree": 0}, "on_each_pair's_order": {"agree": 1, "disagree": 0}, "mean_difference": 0.665, "mean_absolute_difference_as_percent_of_the_mean_size": 105.6, "mean_absolute_difference_in_changes_between_members_as_percent_of_their_mean_size": 3.8}}}, {"quantity": "the energy of the whole removal from this site by that reagent, in eV", "methods_and_checks": ["A model of a step in thermal atomic layer etching. Materials and reagents are varied systematically, so this pair needn't be a known or workable etch. Each value is the energy of its equation's right side less the left, so a large positive one is a very unfavourable step. What isn't in square brackets is a gas. Each gas is the one written molecule, though some would condense or form dimers, as those of Al and Ga do strongly. Plane-wave PAW DFT, with no zero-point terms. Learned potentials proposed the structures, r²SCAN+rVV10 converged them, and any other method is a single point on those. RPBE has no dispersion term, so can put a state that dispersion binds, as it does a large adsorbed molecule, far too high. This sort missed our check against the temperatures at which chlorosilanes and TiCl₄ begin to etch fluoride powders, which tests only an order. Over 17 cases, the energy of an atom's whole removal from one flat face in r²SCAN+rVV10 put 28 of 38 like pairs (74%) in the measured order, where the mark was 75% and chance gives 50%. Those cases rest on seven slabs, and no other ligand or sort of surface was tested. With two or more ligands on the atom, one search alone can miss a far lower form. "], "members": [{"member": "1", "note": "[surface] + Ga(NMe₂)₃ → [vacancy] + PbF(NMe₂) + GaF(NMe₂)₂. With a first anionic ligand this site rebuilds locally, which in three cases gained only 0.1 to 0.2 eV in r²SCAN+rVV10. The other methods probably differ mostly over that, and not over the exchange. The vacancy rebuilds likewise. The whole face can rebuild to a lower form. Its own record lists a doubt.", "r²SCAN+rVV10": 2.8, "HSE06-D3(BJ)": 3.18, "rev-vdW-DF2": 3.27, "RPBE": 2.83, "ωB97M-V": 2.95}, {"member": "2", "note": "[surface] + 2 Ga(NMe₂)₃ → [vacancy] + Pb(NMe₂)₂ + 2 GaF(NMe₂)₂. With a first anionic ligand this site rebuilds locally, which in three cases gained only 0.1 to 0.2 eV in r²SCAN+rVV10. The other methods probably differ mostly over that, and not over the exchange. The vacancy rebuilds likewise. The whole face can rebuild to a lower form. Its own record lists a doubt.", "r²SCAN+rVV10": 3.11, "HSE06-D3(BJ)": 3.47, "rev-vdW-DF2": 3.58, "RPBE": 3.09, "ωB97M-V": 3.29}], "agreement": {"margin": 0.03, "all methods but RPBE": {"on_each_member's_sign": {"agree": 2, "disagree": 0}, "on_each_pair's_order": {"agree": 1, "disagree": 0}}, "all methods": {"on_each_member's_sign": {"agree": 2, "disagree": 0}, "on_each_pair's_order": {"agree": 1, "disagree": 0}}, "HSE06-D3(BJ) against r²SCAN+rVV10": {"on_each_member's_sign": {"agree": 2, "disagree": 0}, "on_each_pair's_order": {"agree": 1, "disagree": 0}, "mean_difference": 0.37, "mean_absolute_difference_as_percent_of_the_mean_size": 12.5, "mean_absolute_difference_in_changes_between_members_as_percent_of_their_mean_size": 6.5}, "rev-vdW-DF2 against r²SCAN+rVV10": {"on_each_member's_sign": {"agree": 2, "disagree": 0}, "on_each_pair's_order": {"agree": 1, "disagree": 0}, "mean_difference": 0.47, "mean_absolute_difference_as_percent_of_the_mean_size": 15.9, "mean_absolute_difference_in_changes_between_members_as_percent_of_their_mean_size": 0.0}, "ωB97M-V against r²SCAN+rVV10": {"on_each_member's_sign": {"agree": 2, "disagree": 0}, "on_each_pair's_order": {"agree": 1, "disagree": 0}, "mean_difference": 0.165, "mean_absolute_difference_as_percent_of_the_mean_size": 5.6, "mean_absolute_difference_in_changes_between_members_as_percent_of_their_mean_size": 9.7}, "RPBE against r²SCAN+rVV10": {"on_each_member's_sign": {"agree": 2, "disagree": 0}, "on_each_pair's_order": {"agree": 1, "disagree": 0}, "mean_difference": 0.005, "mean_absolute_difference_as_percent_of_the_mean_size": 0.8, "mean_absolute_difference_in_changes_between_members_as_percent_of_their_mean_size": 16.1}}}]}